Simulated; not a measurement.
{"formula": "KNa2IrO4", "space_group": "I-4", "property": "relaxed structure and formation energy", "method": {"name": "r²SCAN", "program": "The DFT code, and the DFT code for spin–orbit coupling, in r²SCAN's locally collinear form", "known_error": "On oxides and halides in our tests, it missed measured formation enthalpies by 0.07 eV per atom and volumes by 1% on average. Its competing phases and elements may have used any of our builds. Put on one zero, their energies agreed within 0.13 meV per atom in nine of ten, but about one magnetic run in fifty ended in another state."}, "notes": ["A learned potential took the relaxation's first steps, and DFT finished it. No distortion of lower symmetry was looked for, except any that an order of spins or orbitals brings, so the crystal may be unstable against one.", "The values with spin–orbit coupling rest on a further run, with no atom moved and the spins started along c. All the others leave it out.", "The hull is built from a list of measured and predicted phases of these elements, in the same method. Most of those were relaxed by a learned potential and then loosely by DFT, which in a few left the potential's cell as it was.", "In our tests the cohesive energies of 22 transition metals missed by 0.4 eV per atom on average, and a compound carries its elements' errors in proportion.", "A label such as Na1 counts that element's sites, in the structure's order.", "The formation energy is relative to bcc K, bcc Na, fcc Ir and O₂ molecules.", "Our list of phases has no other structure of this formula, so none was compared.", "The magnetic orders were compared without spin–orbit coupling, which is strong on Ir, and can change which is lowest.", "r²SCAN can choose the wrong magnetic order, or give one to a crystal that really has none."], "caution": "Some of these results are doubtful; see the notes after them.", "structure": {"cell": {"a": 5.86, "c": 6.936}, "sites": [["K", "2a", 0, 0, 0], ["Na", "2b", 0, 0, 0.5], ["Na", "2c", 0, 0.5, 0.25], ["Ir", "2d", 0, 0.5, 0.75], ["O", "8g", 0.2057, 0.2613, 0.7355]], "relaxed_in": "r²SCAN", "before_relaxation": {"source": "a calculated one from the Alexandria database", "space_group": "I-4", "cell": {"a": 5.936, "c": 7.14}, "sites": [["K", "2a", 0, 0, 0], ["Na", "2b", 0, 0, 0.5], ["Na", "2c", 0, 0.5, 0.25], ["Ir", "2d", 0, 0.5, 0.75], ["O", "8g", 0.1994, 0.2561, 0.7315]]}}, "values": {"formation_energy_eV_per_atom": -1.338, "energy_above_hull_meV_per_atom": 101, "cohesive_energy_eV_per_atom": 4.02, "band_gap_eV": 0.24, "gap_is_direct": false, "least_direct_gap_eV": 0.26, "density_g_per_cm3": 4.76, "volume_Å3_per_atom": 14.89, "magnetic_order": "ferromagnetic", "kind_of_order_is_decided_in_this_method": true, "net_moment_μB_per_formula_unit": 2.0, "formation_energy_with_spin_orbit_eV_per_atom": -1.343, "band_gap_with_spin_orbit_eV": 0.22, "dimensions_of_bonding": 3, "is_polar": false, "nearest_neighbours_Å": {"Ir–O": 1.85, "Na–O": 2.31, "K–O": 2.68}, "neighbours": {"K": "8 O (4 at 2.68 and 4 at 2.76 Å) [distorted KO₈ cube]", "Na1": "8 O (4 at 2.54 and 4 at 2.88 Å) [distorted NaO₈ cube]", "Na2": "4 O at 2.31 Å [NaO₄ square]", "Ir": "4 O at 1.85 Å [IrO₄ square]", "O": "1 Ir at 1.85 Å, 3 Na (1 at 2.31, 1 at 2.54 and 1 at 2.88 Å) and 2 K at 2.68 and 2.76 Å"}, "shortest_distances_of_other_pairs_Å": {"K–Na": 3.4, "K–Ir": 3.4, "Na–Na": 3.4, "Na–Ir": 3.4}, "lowest_mixture_of_other_formulas": [{"formula": "Na3IrO4", "space_group": "C2/m", "share_of_atoms": 0.667, "formation_energy_eV_per_atom": -1.464, "structure_is_from": "our own calculations"}, {"formula": "K3IrO4", "space_group": "I4/mmm", "share_of_atoms": 0.333, "formation_energy_eV_per_atom": -1.39, "structure_is_from": "Alexandria"}], "energy_above_that_mixture_meV_per_atom": 101}, "notes_on_the_results": {"notes": ["Through its 8 O, Na1 shares edges with 4 Na and 4 Ir, and corners with 8 Na. Through its 4 O, Na2 shares edges with 4 Na, and corners with 4 Ir. Through its 4 O, Ir shares edges with 4 Na, and corners with 4 Na. That count leaves out K.", "The band gap is indirect, from the zone-boundary point k = (0.5, 0.5, 0) to the zone-boundary point k = (0, 0, 1). Both edges of the gap belong to the majority spin. The least direct gap within one spin lies at the zone-boundary point k = (0, 0, 1). Here k is in the reciprocal axes of the conventional cell.", "Spin–orbit coupling changes the gap by at most a third, and on average narrows the direct gaps by under a third of the least one, so the bands are taken not to be inverted by it.", "Without a U, the gap in r²SCAN of a compound with moments on an open d shell can be several times too narrow.", "The two runs' gaps are 0.22 eV with the coupling and 0.26 eV without it. The gap with the coupling is given as it stands, so its difference from the ground state's own gap includes the change of PAW data.", "With spin–orbit coupling, Ir's spin density can point many ways within each atom, and r²SCAN has no unique form for that. The run with it takes the locally collinear form, which follows the spin's direction at each point. The gap and Ir's spin can depend strongly on that choice, and on the code. The projected form, which is the DFT code's default and takes only the spin along one axis, tends to give narrower gaps, and the multicollinear form wider ones. None is known to be the most accurate. We haven't tested this form's energies or densities of states against another code."]}, "run_times": {"relaxation_and_ground_state": ["The learned potential PET-MAD, first guess at the structure, which DFT may not use (8 atoms): 10 s on 4 vCPUs (AMD EPYC).", "r²SCAN single point, 8 runs: from 3 s (8 atoms, 108 k-points, light settings) to 14 s (8 atoms, 8×8×8 k-mesh, spin-polarised) on 4 vCPUs, summing to 63 s.", "r²SCAN single point, 6 runs (spin-polarised): from 6 s (32 atoms, 3×3×3 k-mesh, light settings) to 27 s (16 atoms, 256 k-points) on 16 vCPUs (Intel Xeon), summing to 90 s.", "r²SCAN relaxation (8 atoms, 192 k-points, spin-polarised, 6 steps): 20 s on 16 vCPUs (Intel Xeon).", "r²SCAN single point with band energies (8 atoms, 8×8×8 k-mesh, bands at 149 k-points, spin-polarised): 16 s on 16 vCPUs (Intel Xeon).", "r²SCAN single point with band energies (8 atoms, 8×8×8 k-mesh, bands at 8 k-points, spin-polarised): 27 s on 4 vCPUs (Intel Xeon).", "r²SCAN single point with band energies (8 atoms, 108 k-points, bands at 14 k-points, spin-polarised): 16 s on 4 vCPUs (Intel Xeon).", "r²SCAN+SOC single point with band energies (8 atoms, 108 k-points, bands at 14 k-points, with a search for the band edges over many further k-points): 90 s on 4 vCPUs (Intel Xeon).", "Together these used 47 vCPU-minutes."]}}